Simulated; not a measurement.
{"formula": "Rh5IrZn6", "space_group": "Cmmm", "property": "plasma frequency and Fermi velocity", "method": {"name": "r²SCAN", "program": "The DFT code and BoltzTraP2 26.3.1", "known_error": "In our tests on 28 metals, its plasma frequencies missed the measured ones by 13% in the median and were mostly too high, most of all in the magnets Fe and FeSn, at 1.7 and 2.6 times the measured."}, "notes": ["BoltzTraP2 interpolated the bands from 4048 irreducible k-points. The sums over the Fermi surface are at 300 K, without spin–orbit coupling. The plasma frequency is Drude's, unscreened. All electrons are taken to have one mean free path λ, which isn't calculated. Correlations that make electrons heavier are left out."], "structure": {"cell": {"a": 4.226, "b": 12.678, "c": 5.976}, "sites": [["Rh", "2a", 0, 0, 0], ["Rh", "4i", 0, 0.3326, 0], ["Rh", "4j", 0, 0.334, 0.5], ["Ir", "2d", 0, 0, 0.5], ["Zn", "4l", 0, 0.5, 0.2478], ["Zn", "8n", 0, 0.1671, 0.2501]], "relaxed_in": "r²SCAN", "starting_structure": "a calculated one from the Alexandria database"}, "values": {"plasma_frequency_eV": 6.85, "rms_fermi_velocity_1e5_m_per_s": 7.19, "resistivity_times_mean_free_path_1e-16_ohm_m2": 7.93, "lowest_plasma_frequency_eV": 6.64, "highest_plasma_frequency_eV": 7.09, "resistivity_times_mean_free_path_along_best_axis_1e-16_ohm_m2": 7.5, "resistivity_times_mean_free_path_along_worst_axis_1e-16_ohm_m2": 8.36}, "ground_state": {"method": "r²SCAN", "program": "dft", "energy_above_hull_meV_per_atom": 15, "magnetic_order": "none"}, "notes_on_the_results": {"notes": ["The plasma frequency is 7.09 eV along a, 6.81 along b and 6.64 along c, with a root mean square of 6.85. On their own k-mesh, these sums have 0.46 states per eV and atom at the Fermi level.", "The resistivity times λ is 7.50 × 10⁻¹⁶ Ω m² along a, 7.97 along b and 8.36 along c, with a harmonic mean of 7.93."]}, "run_times": {"this_property": ["r²SCAN single point with band energies, 13 runs (12 atoms, 270 k-points): from 11 s (bands at 99 k-points) to 40 s (bands at 1,012 k-points) on 16 vCPUs (AMD EPYC), summing to 5.1 min.", "BoltzTraP2, band interpolation and Boltzmann transport, 4 runs (12 atoms): from 8 s (10 bands, 99 irreducible k-points) to 23 s (11 bands, 1,530 irreducible k-points) on 4 vCPUs (AMD EPYC), summing to 56 s.", "BoltzTraP2, band interpolation and Boltzmann transport (12 atoms, 11 bands, 4,048 irreducible k-points): 71 s on 32 vCPUs (AMD EPYC).", "Together these used 2.0 vCPU-hours."]}}